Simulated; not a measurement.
{"material": "Hf₂Ga on 6H-SiC(000-1)", "family": "contacts to silicon carbide", "design": {"semiconductor": "6H-SiC", "face": "(000-1)", "contact": "Hf2Ga"}, "name": "Hf₂Ga on 6H-SiC(000-1)", "semiconductor": "6H-SiC", "semiconductor_face": "(000-1)", "contact": "Hf2Ga", "contact_structure": "relaxed from COD 1524524", "contact_space_group": "I4/mcm", "spin": "none, so any magnetic order is left out", "terminating_element": null, "segregated_element": null, "method": "Periodic cells of alternating semiconductor and contact, each with two interfaces and its own orientation of the contact, which takes the strain. The learned potential PET-MAD chose each cell's endings and arrangement. Our DFT code then relaxed all but the semiconductor's middle in r²SCAN (PAW, 480 eV). A barrier joins r²SCAN's Fermi level to the bulk's HSE06 band edges through the electrostatic potential in that middle, with spin–orbit coupling in the valence edge. It is the named face's, and the interface energy is the mean of that face's and the opposite one's. The interface energy is against the bulk semiconductor and the strained contact, whose strain energy is the learned potential's, at the chemical potentials given, which are in the middle of any range that is left free, and against the pure element for any added atoms. That with no reservoir has each cell at the potentials that favour it least, of those that the two crystals allow. A relaxation has settled once its forces are under 0.12 eV/Å and the next step promises under 0.03 eV, or once they are under 0.35 eV/Å and two steps have gained under 0.03 eV.", "check_against_measurements": {"summary": "This method failed its comparison with measurements on such contacts. Against 8 published barriers of cleanly laid or reacted contacts on bare 6H-SiC, it was 0.39 eV off (root mean square), and 0.18 eV too high on average. Seven more, on oxygen-covered 3C-SiC, were 0.71 eV too low. Over all 15, the difference between two contacts was 0.51 eV off, which is worse than the 0.41 eV of predicting none, and had the right sign in only 12 of 23 pairs that differ by 0.2 eV or more. Most compounds, and interface energies, are unchecked. The calculated gaps are 0.11 to 0.14 eV under the measured ones in Hara's thesis (Kyoto University). So these values are this method's, and aren't known to be a real contact's.", "properties": {}}, "notes": ["with one cell, the barrier is that of the arrangement found, and another search could give a different one", "on this polar face the barrier is rough, as the potential's slope in the semiconductor's middle is followed in a straight line to the face", "every interface is clean and at 0 K; the search lets the outer 3 to 4 Å of each crystal mix, which for a reactive metal can take up most or all of the contact, as that may be only 11 Å thick", "the search is short and can miss the lowest arrangement, and the barriers have no image lowering or band bending", "the k-mesh is shifted to leave out the zone's centre, so states at a band's very edge aren't sampled; a negative barrier means that the Fermi level lies in the band, and its size is rough", "VASP supplied the band edges' small steps from the k-mesh to the true extrema, and the spin–orbit shift", "the search could add or remove outer atoms, so the element that meets the contact needn't be the one that usually ends this face"], "electron_barrier_eV": 0.14, "hole_barrier_eV": 2.77, "hse06_band_gap_eV": 2.91, "interface_energy_J_per_m2": 0.79, "interface_energy_with_no_reservoir_J_per_m2": 1.01, "values_are": "means over the cells", "cells_without_a_result": 0, "barrier_standard_error_eV": 0.27, "barrier_standard_error_is": "from the 0.27 eV by which such a contact's cells usually scatter", "chemical_potentials_against_the_elements_eV": {"Si": -0.36, "C": -0.36, "Hf": -0.35, "Ga": -0.7}, "cells": [{"contact_face": "(110)", "contact_strains_percent": [1.2, -2.3], "area_angstrom2": 24.6, "formula": "C27Ga6Hf14Si27", "electron_barrier_eV": 0.14, "hole_barrier_eV": 2.77, "interface_energy_J_per_m2": 0.79, "rough_electron_barrier_at_the_opposite_face_eV": 1.07, "k_mesh": [6, 6, 1], "largest_force_eV_per_angstrom": 0.105, "relaxation_settled": true, "thickest_mixed_layer_angstrom": 0.0, "contact_atoms": 20, "contact_atoms_over_3.6_angstrom_from_the_semiconductors": 14, "structure_from_the_learned_potential": {"lattice_angstrom": [[4.615, 2.664, 0.0], [-4.615, 2.664, 0.0], [0.766, -0.444, 38.264]], "species": ["Ga", "Ga", "Hf", "Hf", "Hf", "Si", "Si", "Si", "C", "C", "C", "Si", "Si", "Si", "C", "C", "C", "Si", "Si", "Si", "C", "C", "C", "Si", "Si", "Si", "C", "C", "C", "Si", "Si", "Si", "C", "C", "C", "Si", "Si", "Si", "C", "C", "C", "Si", "Si", "Si", "C", "C", "C", "Si", "Si", "Si", "C", "C", "C", "Si", "Si", "Si", "C", "C", "C", "Hf", "Hf", "Hf", "Ga", "Ga", "Hf", "Hf", "Hf", "Hf", "Ga", "Ga", "Hf", "Hf", "Hf", "Hf"], "cartesian_positions_angstrom": [[1.545, 3.563, -14.639], [-0.766, 4.881, -14.638], [-3.075, 3.558, -13.153], [-0.019, 3.515, -12.393], [-1.513, 0.929, -12.394], [3.018, 1.749, -10.38], [-3.081, 1.844, -10.382], [0.056, 1.747, -10.357], [-0.002, 3.558, -9.805], [3.074, 3.555, -9.806], [-3.075, 3.553, -9.672], [3.075, 3.555, -7.891], [0.0, 3.557, -7.891], [-3.075, 3.553, -7.819], [1.538, 2.677, -7.257], [-1.527, 2.66, -7.256], [4.605, 2.662, -7.257], [-1.532, 2.662, -5.349], [-0.004, -0.002, -5.349], [1.539, 2.673, -5.349], [1.539, 0.89, -4.732], [-1.537, 0.888, -4.722], [-0.0, 3.553, -4.722], [1.538, 0.888, -2.831], [-1.538, 0.888, -2.831], [0.0, 3.553, -2.831], [0.0, 1.776, -2.204], [1.538, 4.441, -2.204], [-1.538, 4.441, -2.204], [0.0, 1.776, -0.317], [1.538, 4.441, -0.317], [-1.538, 4.441, -0.317], [-1.538, 2.664, 0.307], [0.0, 0.0, 0.307], [1.538, 2.664, 0.307], [-1.538, 2.664, 2.2], [0.0, 0.0, 2.2], [1.538, 2.664, 2.2], [0.0, 1.776, 2.831], [1.538, 4.441, 2.831], [-1.538, 4.441, 2.831], [0.0, 1.775, 4.713], [1.539, 4.438, 4.712], [-1.539, 4.438, 4.712], [1.538, 0.886, 5.35], [-1.537, 0.886, 5.35], [-0.0, 3.551, 5.35], [-0.0, 3.551, 7.219], [-1.539, 0.884, 7.219], [1.539, 0.884, 7.221], [1.539, 2.662, 7.856], [-1.539, 2.661, 7.858], [-0.0, -0.005, 7.857], [1.509, 2.65, 9.733], [-0.003, 0.032, 9.735], [-1.503, 2.644, 9.735], [1.526, 0.894, 10.397], [-1.53, 0.888, 10.409], [0.002, 3.543, 10.411], [-3.067, 1.807, 11.972], [-1.561, 4.417, 11.972], [-0.008, 1.785, 12.536], [0.003, 4.438, 14.175], [2.317, 3.112, 14.176], [-2.309, 3.111, 14.988], [0.733, 3.047, 16.553], [-0.731, 0.511, 16.554], [-2.307, 3.111, 17.96], [0.002, 4.443, 18.913], [2.31, 3.111, 18.912], [0.002, 1.779, 19.846], [-1.578, 4.375, 21.276], [-3.035, 1.853, 21.275], [0.01, 1.772, 22.812]]}, "structure_relaxed_in_r2scan": {"lattice_angstrom": [[4.615, 2.664, 0.0], [-4.615, 2.664, 0.0], [0.76, -0.421, 38.197]], "species": ["Ga", "Ga", "Hf", "Hf", "Hf", "Si", "Si", "Si", "C", "C", "C", "Si", "Si", "Si", "C", "C", "C", "Si", "Si", "Si", "C", "C", "C", "Si", "Si", "Si", "C", "C", "C", "Si", "Si", "Si", "C", "C", "C", "Si", "Si", "Si", "C", "C", "C", "Si", "Si", "Si", "C", "C", "C", "Si", "Si", "Si", "C", "C", "C", "Si", "Si", "Si", "C", "C", "C", "Hf", "Hf", "Hf", "Ga", "Ga", "Hf", "Hf", "Hf", "Hf", "Ga", "Ga", "Hf", "Hf", "Hf", "Hf"], "cartesian_positions_angstrom": [[1.549, 3.537, -14.614], [-0.758, 4.876, -14.62], [-3.058, 3.528, -13.239], [-0.034, 3.51, -12.363], [-1.499, 0.929, -12.365], [3.006, 1.741, -10.397], [-3.079, 1.861, -10.405], [0.067, 1.74, -10.366], [0.0, 3.558, -9.8], [3.073, 3.554, -9.8], [-3.075, 3.555, -9.653], [3.074, 3.554, -7.895], [-0.001, 3.556, -7.895], [-3.076, 3.553, -7.816], [1.537, 2.677, -7.245], [-1.528, 2.66, -7.244], [4.604, 2.66, -7.244], [-1.532, 2.662, -5.351], [-0.007, -0.002, -5.351], [1.537, 2.673, -5.352], [1.538, 0.889, -4.723], [-1.539, 0.889, -4.714], [-0.0, 3.554, -4.714], [1.538, 0.888, -2.831], [-1.538, 0.888, -2.831], [0.0, 3.553, -2.831], [0.0, 1.776, -2.204], [1.538, 4.441, -2.204], [-1.538, 4.441, -2.204], [0.0, 1.776, -0.317], [1.538, 4.441, -0.317], [-1.538, 4.441, -0.317], [-1.538, 2.664, 0.307], [0.0, 0.0, 0.307], [1.538, 2.664, 0.307], [-1.538, 2.664, 2.2], [0.0, 0.0, 2.2], [1.538, 2.664, 2.2], [0.0, 1.776, 2.831], [1.538, 4.441, 2.831], [-1.538, 4.441, 2.831], [0.0, 1.776, 4.714], [1.538, 4.44, 4.715], [-1.539, 4.44, 4.715], [1.538, 0.887, 5.35], [-1.538, 0.888, 5.349], [-0.0, 3.552, 5.349], [-0.001, 3.553, 7.231], [-1.539, 0.886, 7.231], [1.539, 0.887, 7.232], [1.538, 2.665, 7.86], [-1.54, 2.663, 7.862], [0.0, -0.002, 7.861], [1.514, 2.653, 9.744], [-0.003, 0.023, 9.746], [-1.508, 2.646, 9.747], [1.523, 0.895, 10.394], [-1.53, 0.886, 10.396], [0.004, 3.54, 10.397], [-3.059, 1.803, 11.973], [-1.554, 4.41, 11.974], [0.002, 1.775, 12.412], [0.0, 4.459, 14.166], [2.299, 3.103, 14.172], [-2.306, 3.106, 14.931], [0.734, 3.066, 16.529], [-0.721, 0.506, 16.529], [-2.305, 3.121, 17.918], [0.005, 4.448, 18.874], [2.313, 3.12, 18.873], [0.006, 1.783, 19.828], [-1.574, 4.392, 21.229], [-3.031, 1.839, 21.229], [0.004, 1.787, 22.763]]}}], "notes_on_the_results": {"notes": ["the search could add or remove atoms at the chemical potentials given, as if from a reservoir, and the interface energy includes what that gained; had the two crystals been their only source, with pure elements left over, the same cells would give 1.01 J/m², or less if those elements reacted in turn"]}, "run_times": ["structure search with the learned potential PET-MAD, 3 runs (74 to 164 atoms): 338 to 553 s each on 16 vCPUs (AMD EPYC, Intel Xeon).", "r²SCAN relaxation in our DFT code (74 atoms): 184 s on 16 vCPUs (Intel Xeon).", "r²SCAN single point in our DFT code (74 atoms): 247 s on 16 vCPUs (Intel Xeon)."]}